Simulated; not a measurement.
{"formula": "MnFeO4", "space_group": "P2/c", "property": "magnetocrystalline anisotropy and orbital moments", "method": {"name": "r²SCAN with spin–orbit coupling, by second variation with a local stand-in for r²SCAN's exchange–correlation kernel in the spins' response", "program": "dft", "known_error": "On 20 ferromagnetic metals in our tests, given their measured structures and orders, it had the measured easy direction for 15 and the anisotropy constant within a factor of two for 10, but another order can reverse its sign."}, "notes": ["The finest k-mesh has 3,168 points, with 73 empty bands and a smearing of 0.1 eV.", "An element's sites are numbered as they come in the structure.", "The remaining notes are on the crystal's structure and ground state.", "r²SCAN+U can choose the wrong magnetic order, or give one to a crystal that really has none."], "caution": "The crystal's structure or ground state is in some doubt; see the notes after the results.", "structure": {"cell": {"a": 4.4, "b": 5.386, "c": 4.824, "beta": 91.2}, "sites": [["Mn", "2e", 0, 0.1471, 0.25], ["Fe", "2f", 0.5, 0.6581, 0.25], ["O", "4g", 0.2288, 0.1101, 0.9255], ["O", "4g", 0.2664, 0.382, 0.4199]], "relaxed_in": "r²SCAN+U (U = 1.7 eV on Mn and 2.5 eV on Fe)", "starting_structure": "a calculated one from the Alexandria database"}, "values": {"anisotropy_constant_MJ_per_m3": null}, "ground_state": {"method": "r²SCAN+U", "program": "dft", "energy_above_hull_meV_per_atom": 125, "magnetic_order": "ferromagnetic"}, "notes_on_the_results": {"notes": ["None of the figures below is given as a value, since it is an oxide or a halide that comes out as a metal, which is often false and then spoils the anisotropy.", "Spin–orbit coupling is added to the collinear state by second variation. In r²SCAN the spin moments within atomic spheres are Mn 2.57, Fe 3.27, O1 0.09, O2 0.12 μB. This calculation leaves out the U, so its moments and gap differ from the ground state's. The net spin moment gives μ₀M = 1.43 T. The magnetic atoms are taken to be those of Mn and Fe.", "The easiest direction comes out as b. Spins along [2 0 −1] cost 0.0251 meV per magnetic atom more, and along [0.61 0 1], the hardest, 0.1527. The barrier between the first two is K = 0.141 MJ/m³, to within about 0.007 from the k-points and their smearing.", "Orbital moments within atomic spheres, in second variation, with the spins along b and then along [2 0 −1], and positive where parallel to the atom's spin: Mn −0.015 and −0.015; Fe 0.007 and 0.007; O1 0.002 and 0.002; O2 0.003 and 0.002 μB.", "The remaining notes are on the crystal's structure and ground state.", "The crystal comes out as a metal with its U, which suits insulators: a U favours moments, and an order of charges or orbitals that would open a gap can be missed."]}, "run_times": {"this_property": ["r²SCAN single point with force-theorem magnetic anisotropy, 2 runs (12 atoms, 396 k-points, spin-polarised): 48 s and 2.4 min (3,168-point k-mesh for the non-self-consistent bands) on 16 vCPUs (AMD EPYC).", "pymatgen, Ewald sums of magnetic dipoles: 1 s on 4 vCPUs (AMD EPYC).", "Together these used 50 vCPU-minutes."]}}